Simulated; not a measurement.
{"material": "amorphous SiO₂/largely crystalline HfO₂ with an oxide layer of 50% Cs and 50% Tl", "family": "dipole layers between amorphous silica and largely crystalline hafnia", "design": {"dopant": "Tl", "codopant": "Cs", "share": 50}, "added_cations_1e14_per_cm2": {"Cs": 3.63, "Tl": 3.63}, "method": "Learned potentials made this structure. NEP89 quenched the two films, and PET-MAD relaxed them, and then, with every mass set to 25 u, melted the middle of the stack at 5000 K, held it at 3200 K for 4.5 ps, cooled it to 1400 K in 9 ps and then to 100 K, and relaxed it. r²SCAN at 500 eV (PAW, Γ point, dipole correction) then relaxed it for up to 12 steps, towards 0.12 eV/Å. Atoms tagged 0 stayed where the potentials put them, and those tagged 2 moved as one body. The undoped stacks' and crystalline oxides' values were calculated beforehand in the DFT code, with the same PAW files. A threshold shift is the vacuum step of a blank, which is the same stack with a layer of HfO₂, less this stack's.", "check_against_measurements": "This method missed its check: for six elements, differences between mean shifts were 0.32 V off, where 0.25 was allowed and predicting no change gives 0.44. That supports a large change's direction, and not its size. The other quantities are unchecked. No measured shift was compared for Cs. No measured shift was compared for Tl.", "limits": "There is no silicon channel, gate metal or fixed charge, and the layer was put at the interface by hand. The potentials have no explicit long-range electrostatics. PET-MAD's energies favour large dipoles more than r²SCAN's do, so it probably exaggerates differences between layers. The slab's free faces can set its gap. The melt's height is fixed by an assumed volume for each oxide, which the added thickness mostly repeats.", "note": "This is one small glass. Its step scatters from glass to glass by 0.6 to 1.2 V, depending on the layer, so only the mean of many is a prediction. A state's shares are as the DFT code divides it among the atoms, and another division would give other shares.", "zero_of_the_shifts": "The blank only adds HfO₂ to HfO₂, which should shift nothing, yet its vacuum step lies 0.26 ± 0.05 V from that of the stack with no layer, for an unknown cause. So the zero of these shifts is unsure by about that much, and those from the blank were mostly more negative than the measured ones.", "threshold_shift_of_all_cells_V": {"mean": -1.722, "standard_error": 0.103, "cells": 122, "mean_from_the_stack_with_no_layer": -1.457}, "r2SCAN": {"vacuum_step_hafnia_less_silica_eV": -0.024, "slab_gap_eV": 3.034, "highest_filled_state_shares": {"O": 0.96, "Si": 0.0, "Hf": 0.04, "Tl": 0.0, "Cs": 0.0}, "lowest_empty_state_shares": {"O": 0.24, "Si": 0.0, "Hf": 0.06, "Tl": 0.51, "Cs": 0.18}, "threshold_shift_V": -1.525, "largest_force_left_eV_per_angstrom": 0.084, "dopants": {"Cs": {"effective_coordination_number": 5.4, "oxygen_bond_angstrom": 3.115, "share_of_its_oxygens_on_Si": 0.6, "share_of_its_oxygens_on_Hf": 0.45}, "Tl": {"effective_coordination_number": 2.8, "oxygen_bond_angstrom": 2.501, "share_of_its_oxygens_on_Si": 0.2, "share_of_its_oxygens_on_Hf": 0.8}}, "Si_O_Si_bridges": 46, "oxygens_on_one_Si": 4, "O_O_bonds": 0}, "structure_from_the_learned_potentials": {"cell_angstrom": [10.5, 10.5, 30.0], "elements": "O O Si O O O O O O O Si O O O Si Si O O Si Si O O Si Si O O Si O Si Si O Si Si Si Si Si O Si Si O Si O Si O O O O O Si O O O O O O Si O O O O O O O Si O O Si O O O O O Hf O O Hf O O O O O Hf Hf Hf O Hf O O O O Hf O O O Hf O O Hf Hf O O O O O O O Hf O O O Hf Hf Hf O O O O O O O O Hf O O O Hf Hf Hf O Hf O Hf O O Hf O O O O Hf Hf Hf O O Tl Cs O O O Tl Cs Tl Cs O Cs Tl", "tags": "010111010010110100001001011111000111000000000101000011110111110111111000211212212211112222212211112211211212211121122121221121121222211211221221111111111111", "positions_angstrom": [[8.918, 8.432, 8.438], [3.466, 0.152, 12.328], [9.775, 1.052, 7.205], [7.681, 10.213, 10.078], [9.549, 9.071, 11.142], [5.624, 0.912, 11.167], [4.837, 8.443, 8.036], [10.005, 6.577, 13.201], [6.283, 1.078, 8.652], [0.777, 1.049, 6.617], [6.619, 7.904, 12.168], [5.702, 6.305, 5.608], [1.17, 9.856, 10.087], [4.877, 6.467, 10.004], [7.134, 6.383, 6.48], [2.249, 10.175, 13.286], [3.78, 4.45, 5.353], [2.109, 9.531, 5.492], [1.842, 8.138, 6.334], [5.511, 2.351, 8.007], [7.422, 8.169, 13.489], [2.535, 3.349, 7.307], [4.111, 5.93, 6.004], [8.175, 3.978, 10.529], [6.579, 3.515, 7.784], [1.452, 8.939, 12.523], [0.68, 0.921, 9.877], [4.147, 4.63, 11.796], [0.611, 8.697, 11.117], [8.427, 8.802, 9.986], [4.159, 5.885, 7.628], [8.142, 3.76, 7.506], [2.794, 3.078, 8.876], [0.783, 2.214, 12.656], [2.574, 4.253, 11.487], [0.02, 5.908, 11.865], [8.94, 2.442, 6.905], [2.239, 0.499, 6.19], [9.228, 8.556, 6.848], [8.087, 7.658, 6.078], [5.133, 6.892, 8.471], [8.111, 5.044, 6.481], [3.501, 2.99, 6.042], [4.367, 2.756, 9.075], [4.866, 2.257, 6.532], [0.184, 1.588, 11.256], [2.849, 6.98, 5.685], [6.698, 4.621, 10.817], [3.508, 9.333, 8.366], [3.264, 0.193, 7.472], [6.653, 6.576, 8.022], [2.259, 8.384, 7.903], [7.416, 7.735, 10.71], [1.513, 5.26, 12.134], [2.286, 2.837, 12.213], [4.575, 10.159, 11.258], [0.204, 7.961, 6.39], [2.385, 4.268, 9.878], [7.786, 2.362, 10.712], [5.845, 6.452, 12.417], [5.359, 8.916, 11.894], [1.215, 0.882, 13.541], [8.663, 4.085, 9.017], [6.912, 1.09, 10.165], [3.813, 9.782, 9.891], [9.361, 4.811, 11.314], [5.4, 5.5, 11.192], [1.925, 1.778, 9.317], [10.346, 3.111, 13.511], [9.102, 10.183, 6.595], [2.8, 1.732, 5.26], [9.939, 0.973, 8.824], [10.296, 8.018, 24.314], [4.955, 10.457, 21.003], [3.78, 5.062, 18.772], [6.795, 2.77, 24.316], [6.16, 6.75, 17.788], [1.548, 4.064, 24.688], [3.296, 1.295, 22.926], [2.824, 9.786, 14.73], [10.294, 9.27, 22.73], [3.296, 2.769, 24.314], [4.97, 1.013, 19.039], [8.321, 1.181, 19.663], [2.346, 7.736, 19.523], [0.88, 7.377, 18.043], [8.546, 1.625, 24.74], [3.296, 6.546, 22.928], [6.797, 6.545, 22.928], [8.544, 9.314, 24.688], [8.546, 5.433, 23.215], [6.762, 10.335, 18.966], [10.297, 6.548, 22.924], [1.545, 1.623, 24.738], [2.919, 10.164, 16.78], [4.716, 0.872, 17.078], [1.256, 9.141, 17.239], [10.316, 4.457, 20.554], [3.296, 8.019, 24.315], [5.045, 1.623, 24.74], [9.431, 7.372, 17.202], [1.626, 5.228, 21.13], [10.295, 1.296, 22.928], [1.151, 3.19, 19.654], [7.546, 4.652, 18.709], [5.046, 6.873, 24.74], [4.165, 7.062, 18.382], [6.795, 9.269, 22.732], [10.295, 4.02, 22.734], [8.836, 2.89, 20.544], [6.667, 9.101, 20.622], [7.002, 4.048, 20.58], [6.797, 8.018, 24.315], [4.135, 8.512, 17.01], [1.691, 0.083, 20.994], [5.042, 4.064, 24.689], [8.542, 4.065, 24.69], [10.203, 5.867, 19.114], [6.796, 1.296, 22.928], [4.915, 8.055, 20.039], [8.548, 6.873, 24.74], [5.046, 0.183, 23.215], [8.485, 5.338, 21.126], [8.276, 10.45, 21.119], [3.295, 4.019, 22.73], [3.266, 4.153, 20.483], [8.214, 6.56, 18.53], [1.544, 0.184, 23.213], [5.129, 4.848, 21.041], [5.045, 5.434, 23.216], [5.045, 9.313, 24.688], [8.544, 0.184, 23.215], [6.795, 4.018, 22.732], [1.89, 1.374, 17.285], [3.171, 9.207, 20.631], [1.544, 9.314, 24.686], [10.037, 0.917, 18.791], [2.282, 6.452, 17.121], [3.296, 9.268, 22.731], [10.296, 2.769, 24.316], [1.48, 1.252, 19.242], [1.545, 5.434, 23.216], [1.544, 6.873, 24.74], [7.938, 7.827, 19.942], [8.131, 5.826, 14.254], [9.773, 9.074, 14.787], [0.55, 7.1, 10.782], [3.572, 2.322, 19.754], [6.467, 2.337, 19.563], [6.416, 9.207, 16.47], [4.988, 2.23, 13.944], [5.914, 4.367, 17.096], [9.708, 2.336, 16.07], [3.207, 10.328, 18.943], [3.221, 6.834, 14.292], [2.5, 3.97, 16.891]]}, "structure_after_r2SCAN": {"cell_angstrom": [10.5, 10.5, 30.0], "elements": "O O Si O O O O O O O Si O O O Si Si O O Si Si O O Si Si O O Si O Si Si O Si Si Si Si Si O Si Si O Si O Si O O O O O Si O O O O O O Si O O O O O O O Si O O Si O O O O O Hf O O Hf O O O O O Hf Hf Hf O Hf O O O O Hf O O O Hf O O Hf Hf O O O O O O O Hf O O O Hf Hf Hf O O O O O O O O Hf O O O Hf Hf Hf O Hf O Hf O O Hf O O O O Hf Hf Hf O O Tl Cs O O O Tl Cs Tl Cs O Cs Tl", "tags": "010111010010110100001001011111000111000000000101000011110111110111111000211212212211112222212211112211211212211121122121221121121222211211221221111111111111", "positions_angstrom": [[8.918, 8.432, 8.438], [3.44, 0.114, 12.281], [9.775, 1.052, 7.205], [7.666, 10.204, 10.066], [9.53, 9.071, 11.12], [5.613, 0.894, 11.159], [4.837, 8.443, 8.036], [10.003, 6.606, 13.183], [6.283, 1.078, 8.652], [0.777, 1.049, 6.617], [6.611, 7.885, 12.147], [5.702, 6.305, 5.608], [1.145, 9.812, 10.016], [4.861, 6.47, 9.998], [7.134, 6.383, 6.48], [2.23, 10.076, 13.218], [3.78, 4.45, 5.353], [2.109, 9.531, 5.492], [1.842, 8.138, 6.334], [5.511, 2.351, 8.007], [7.431, 8.211, 13.44], [2.535, 3.349, 7.307], [4.111, 5.93, 6.004], [8.142, 3.976, 10.526], [6.579, 3.515, 7.784], [1.43, 8.878, 12.433], [0.69, 0.894, 9.865], [4.105, 4.639, 11.779], [0.576, 8.654, 11.052], [8.407, 8.793, 9.98], [4.159, 5.885, 7.628], [8.142, 3.76, 7.506], [2.794, 3.078, 8.876], [0.791, 2.147, 12.663], [2.539, 4.231, 11.482], [-0.031, 5.901, 11.852], [8.94, 2.442, 6.905], [2.239, 0.499, 6.19], [9.228, 8.556, 6.848], [8.087, 7.658, 6.078], [5.133, 6.892, 8.471], [8.111, 5.044, 6.481], [3.501, 2.99, 6.042], [4.367, 2.756, 9.075], [4.866, 2.257, 6.532], [0.197, 1.52, 11.259], [2.849, 6.98, 5.685], [6.647, 4.596, 10.767], [3.508, 9.333, 8.366], [3.264, 0.193, 7.472], [6.653, 6.576, 8.022], [2.259, 8.384, 7.903], [7.402, 7.716, 10.682], [1.454, 5.23, 12.096], [2.273, 2.813, 12.209], [4.57, 10.137, 11.239], [0.204, 7.961, 6.39], [2.361, 4.26, 9.867], [7.777, 2.354, 10.702], [5.853, 6.433, 12.404], [5.347, 8.886, 11.851], [1.244, 0.809, 13.52], [8.663, 4.085, 9.017], [6.904, 1.082, 10.168], [3.799, 9.784, 9.876], [9.308, 4.804, 11.323], [5.375, 5.492, 11.188], [1.931, 1.766, 9.306], [10.328, 3.029, 13.5], [9.102, 10.183, 6.595], [2.8, 1.732, 5.26], [9.939, 0.973, 8.824], [10.166, 7.566, 24.116], [4.823, 10.03, 20.812], [3.732, 4.612, 18.584], [6.666, 2.318, 24.119], [6.073, 6.35, 17.644], [1.419, 3.611, 24.49], [3.166, 0.843, 22.729], [2.813, 9.571, 14.608], [10.164, 8.817, 22.533], [3.166, 2.316, 24.116], [4.845, 0.618, 18.894], [8.178, 0.763, 19.464], [2.244, 7.299, 19.315], [0.793, 6.911, 17.841], [8.416, 1.172, 24.543], [3.166, 6.094, 22.731], [6.667, 6.093, 22.73], [8.414, 8.861, 24.491], [8.416, 4.98, 23.018], [6.616, 9.917, 18.785], [10.167, 6.095, 22.727], [1.415, 1.17, 24.541], [2.834, 9.778, 16.66], [4.597, 0.494, 16.926], [1.194, 8.666, 17.025], [10.19, 4.01, 20.376], [3.166, 7.567, 24.118], [4.916, 1.17, 24.542], [9.32, 6.903, 16.963], [1.5, 4.787, 20.93], [10.166, 0.844, 22.73], [0.984, 2.77, 19.421], [7.457, 4.225, 18.498], [4.917, 6.42, 24.543], [4.064, 6.628, 18.226], [6.665, 8.816, 22.534], [10.165, 3.568, 22.536], [8.684, 2.458, 20.375], [6.551, 8.678, 20.434], [6.875, 3.63, 20.388], [6.667, 7.566, 24.118], [4.028, 8.08, 16.848], [1.556, -0.362, 20.799], [4.912, 3.611, 24.491], [8.413, 3.613, 24.493], [10.101, 5.433, 18.922], [6.666, 0.844, 22.731], [4.797, 7.63, 19.862], [8.418, 6.42, 24.543], [4.916, -0.27, 23.018], [8.354, 4.923, 20.906], [8.14, 10.039, 20.92], [3.166, 3.567, 22.533], [3.147, 3.739, 20.303], [8.153, 6.137, 18.372], [1.415, -0.269, 23.015], [5.002, 4.434, 20.86], [4.916, 4.981, 23.018], [4.915, 8.861, 24.491], [8.415, -0.268, 23.018], [6.666, 3.566, 22.535], [1.745, 0.951, 17.115], [3.048, 8.776, 20.448], [1.414, 8.861, 24.489], [9.893, 0.518, 18.593], [2.179, 5.958, 16.944], [3.166, 8.815, 22.533], [10.166, 2.317, 24.119], [1.342, 0.834, 19.075], [1.415, 4.981, 23.018], [1.415, 6.42, 24.543], [7.846, 7.447, 19.733], [8.159, 5.927, 14.374], [9.733, 9.181, 14.868], [0.474, 7.06, 10.719], [3.408, 1.898, 19.591], [6.328, 1.944, 19.357], [6.303, 8.74, 16.353], [5.026, 1.881, 14.034], [5.887, 4.095, 16.84], [9.726, 2.582, 16.171], [3.087, 9.91, 18.774], [3.066, 6.645, 14.258], [2.633, 3.46, 16.696]]}, "run_times": ["melt and quench of 2 cells with the learned potential PET-MAD, 64 runs (156 atoms): 1,880 to 4,487 s each on 4 vCPUs (AMD EPYC, Intel Xeon).", "r²SCAN relaxation, 124 runs (156 atoms): 123 to 1,184 s each on 16 vCPUs (AMD EPYC, Intel Xeon).", "HSE06 single point, 4 runs (156 atoms): 455 to 1,571 s each on 16 vCPUs (AMD EPYC, Intel Xeon)."]}